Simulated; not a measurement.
{"formula": "LiYSiO4", "space_group": "Pnma", "property": "dielectric response", "method": {"name": "r²SCAN perturbation theory, at 0 K", "program": "dft", "known_error": "In our tests against measurements, in r²SCAN, electronic permittivities of main-group and closed-shell compounds were typically 4% too high (65 crystals)."}, "notes": ["The indices and the reflectance, at normal incidence, hold well below the gap and above the vibrations, and the polarisability is by Clausius and Mossotti's relation. A single permittivity is a mean over directions, and the single index and the reflectance follow from the mean electronic permittivity. The principal indices are listed lowest first, and the birefringence is their spread.", "Tensors have x along a and y in the plane of a and b, and a Born tensor is that of the atom at its site's listed position, with a row for each direction of the field. An element's sites are numbered in the structure's order.", "The listed frequencies are harmonic, at Γ and transverse, with each degenerate set given once, and a negative one is imaginary. Stability away from Γ wasn't calculated.", "The remaining notes are on the crystal's structure and ground state.", "The gap in r²SCAN is typically 20 to 30% too narrow, by our tests."], "caution": "The crystal's structure or ground state is in some doubt; see the notes after the results.", "values": {"static_permittivity": null, "electronic_permittivity": 3.0, "ionic_permittivity": null, "refractive_index": 1.73, "principal_refractive_indices": [1.71, 1.735, 1.752], "birefringence": 0.042, "reflectance_below_the_gap": 0.072, "electronic_polarisability_Å3_per_formula_unit": 8.0, "static_permittivity_tensor": null, "electronic_permittivity_tensor": [[3.07, 0, 0], [0, 3.01, 0], [0, 0, 2.93]], "born_charges_e": [{"site": "Li", "mean": 1.12, "tensor": [[1.05, -0.16, 0], [-0.13, 1.06, -0.08], [0.01, -0.11, 1.24]]}, {"site": "Y", "mean": 3.74, "tensor": [[3.95, 0, -0.15], [0, 3.88, 0], [-0.02, 0, 3.4]]}, {"site": "Si", "mean": 3.01, "tensor": [[3.16, 0, -0.14], [0, 2.92, 0], [0.15, 0, 2.94]]}, {"site": "O1", "mean": -1.93, "tensor": [[-2.77, 0, 0.12], [0, -1.41, 0], [0.18, 0, -1.61]]}, {"site": "O2", "mean": -1.88, "tensor": [[-1.88, 0, 0.39], [0, -1.37, 0], [0.43, 0, -2.4]]}, {"site": "O3", "mean": -2.03, "tensor": [[-1.76, 0.32, 0.27], [0.33, -2.54, 0.28], [0.3, 0.23, -1.78]]}], "infrared_active_frequencies_cm-1": [-45, 149, 152, 163, 177, 185, 199, 202, 220, 255, 264, 265, 303, 307, 341, 348, 367, 376, 394, 401, 420, 460, 460, 485, 523, 549, 596, 610, 814, 840, 844, 921, 951, 982, 1040], "permittivity_that_each_adds": null, "other_optical_frequencies_cm-1": [-43, 87, 93, 124, 135, 141, 155, 156, 158, 183, 189, 209, 214, 220, 226, 229, 260, 266, 286, 302, 304, 313, 331, 347, 365, 407, 407, 420, 426, 427, 491, 526, 529, 533, 555, 578, 630, 820, 824, 830, 845, 856, 899, 899, 965, 985], "highest_polar_longitudinal_frequency_cm-1": 1069}, "structure": {"cell": {"a": 10.787, "b": 6.33, "c": 4.902}, "sites": [["Li", "4a", 0, 0, 0], ["Y", "4c", 0.2218, 0.25, 0.4659], ["Si", "4c", 0.4148, 0.25, 0.9059], ["O", "4c", 0.0528, 0.25, 0.7243], ["O", "4c", 0.4062, 0.25, 0.2332], ["O", "8d", 0.1594, 0.5484, 0.2649]], "relaxed_in": "r²SCAN", "starting_structure": "a calculated one from the Materials Cloud three-dimensional crystals database, as copied in the data set Massive Atomic Diversity"}, "ground_state": {"method": "r²SCAN", "program": "dft", "energy_above_hull_meV_per_atom": 16, "magnetic_order": "none"}, "notes_on_the_results": {"notes": ["The static permittivity is too unsure to count as a result. A vibration at Γ is imaginary, at 45i cm⁻¹, so in r²SCAN the crystal would distort, unless zero-point motion or heat holds it. The ions' response holds only at a minimum. Moving the atoms along the vibration at 45i cm⁻¹ would lower the space group to Pna2_1. From the electrons and the real vibrations alone, the static permittivity would be 11.7 along a, 8.42 along b and 9.38 along c, with a mean of 9.82. That leaves out a polar vibration that came out imaginary or at zero, so a real crystal's value may be far higher for a field along that vibration's dipole.", "The lowest optical vibration's kinetic energy is 71% Li and 24% O, and the highest one's 55% O and 43% Si.", "By site, the lowest vibration's kinetic energy is 71% Li and 20% O2.", "The structure's symmetry forbids piezoelectricity.", "The remaining notes are on the crystal's structure and ground state.", "The crystal lies 16 meV per atom above another structure of this formula, one from the Materials Project in space group P2_1/c."]}, "run_times": {"this_property": ["r²SCAN DFPT Γ-point phonons, permittivity and Born charges with their ground state (28 atoms, 36 k-points, further k-points of its own for the field's response): 81 s on 16 vCPUs (Intel Xeon)."]}}